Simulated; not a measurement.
{"formula": "HfZrPd6", "space_group": "P6_3/mmc", "property": "relaxed structure and formation energy", "method": {"name": "r²SCAN", "program": "dft", "known_error": "On alloys and other crystals with few anions or none in our tests, it missed measured formation enthalpies by 0.05 eV per atom and volumes by 1.5% on average. Its competing phases and elements may have used any of our builds. Put on one zero, their energies agreed within 0.13 meV per atom in nine of ten, but about one magnetic run in fifty ended in another state."}, "notes": ["A learned potential took the relaxation's first steps, and DFT finished it. No distortion of lower symmetry was looked for, except any that an order of spins or orbitals brings, so the crystal may be unstable against one.", "The values with spin–orbit coupling rest on a further run, with no atom moved. All the others leave it out.", "The hull is built from a list of measured and predicted phases of these elements, in the same method. Most of those were relaxed by a learned potential and then loosely by DFT, which in a few left the potential's cell as it was.", "In our tests the cohesive energies of 22 transition metals missed by 0.4 eV per atom on average, and a compound carries its elements' errors in proportion.", "The states at the Fermi level are averaged over about 0.1 eV.", "A label such as Pd1 counts that element's sites, in the structure's order.", "The formation energy is relative to hcp Hf, ω-Zr (lower in r²SCAN than its usual form) and fcc Pd (ferromagnetic in r²SCAN, unlike the real metal; the moments lower that metal by about 10 meV per Pd atom).", "Our list of phases has no other structure of this formula, so none was compared."], "values": {"formation_energy_eV_per_atom": -0.866, "energy_above_hull_meV_per_atom": 0, "cohesive_energy_eV_per_atom": 5.45, "band_gap_eV": 0.0, "states_at_fermi_level_per_eV_per_atom": 0.17, "unenhanced_sommerfeld_coefficient_mJ_per_K2_per_mol_of_atoms": 0.41, "density_g_per_cm3": 11.87, "volume_Å3_per_atom": 15.89, "magnetic_order": "none", "formation_energy_with_spin_orbit_eV_per_atom": -0.864, "band_gap_with_spin_orbit_eV": 0.0, "states_at_fermi_level_with_spin_orbit_per_eV_per_atom": 0.17, "dimensions_of_bonding": 3, "is_polar": false, "nearest_neighbours_Å": {"Pd–Pd": 2.77, "Hf–Pd": 2.82, "Zr–Pd": 2.82}, "neighbours": {"Hf": "12 Pd (6 at 2.82 and 6 at 2.83 Å) [anticuboctahedron]", "Zr": "12 Pd (6 at 2.82 and 6 at 2.84 Å) [cuboctahedron]", "Pd1": "8 Pd at 2.82 Å, 2 Zr at 2.82 Å and 2 Hf at 2.83 Å [cuboctahedron]", "Pd2": "8 Pd (2 at 2.77, 4 at 2.82 and 2 at 2.87 Å), 2 Hf at 2.82 Å and 2 Zr at 2.84 Å [anticuboctahedron]"}, "shortest_distances_of_other_pairs_Å": {"Hf–Zr": 3.99}, "lowest_mixture_of_other_formulas": [{"formula": "HfPd3", "space_group": "P6_3/mmc", "share_of_atoms": 0.5, "formation_energy_eV_per_atom": -0.881, "structure_is_from": "the Materials Project"}, {"formula": "ZrPd3", "space_group": "P6_3/mmc", "share_of_atoms": 0.5, "formation_energy_eV_per_atom": -0.847, "structure_is_from": "the Materials Project"}], "energy_above_that_mixture_meV_per_atom": -2}, "structure": {"cell": {"a": 5.633, "c": 9.251}, "sites": [["Hf", "2c", "1/3", "2/3", 0.25], ["Zr", "2a", 0, 0, 0], ["Pd", "6g", 0.5, 0, 0], ["Pd", "6h", 0.8304, 0.6608, 0.25]], "relaxed_in": "r²SCAN", "before_relaxation": {"source": "a calculated one, made by putting other elements into a structure from the Materials Project or the Crystallography Open Database and relaxing it with the learned potential PET-OMat", "space_group": "P6_3/mmc", "cell": {"a": 5.664, "c": 9.33}, "sites": [["Hf", "2c", "1/3", "2/3", 0.25], ["Zr", "2a", 0, 0, 0], ["Pd", "6g", 0.5, 0, 0], ["Pd", "6h", 0.8303, 0.6606, 0.25]]}}, "notes_on_the_results": {"notes": ["No lower state came from starting with parallel spins.", "Its electrons could fill whole bands, but these overlap the next by at least 1.08 eV."]}, "run_times": {"relaxation_and_ground_state": ["The learned potential PET-MAD, first guess at the structure, which DFT may not use (16 atoms): 15 s on 4 vCPUs (AMD EPYC).", "r²SCAN single point, 5 runs (16 atoms): from 10 s (196 k-points, light settings) to 38 s (196 k-points, spin-polarised, light settings) on 4 vCPUs (Intel Xeon), summing to 2.0 min.", "r²SCAN relaxation (16 atoms, 196 k-points, 4 steps): 19 s on 4 vCPUs (AMD EPYC 9R45).", "r²SCAN relaxation (16 atoms, 486 k-points, 4 steps): 3 s on one H100 GPU.", "r²SCAN single point with band energies (16 atoms, 245 k-points, bands at 90 k-points): 28 s on 4 vCPUs (Intel Xeon 6975P-C).", "r²SCAN single point with density of states (16 atoms, 100 k-points, 800-point k-mesh for the density of states): 26 s on 4 vCPUs (Intel Xeon 6975P-C).", "r²SCAN+SOC single point with density of states (16 atoms, 100 k-points, 800-point k-mesh for the density of states): 40 s on 16 vCPUs (AMD EPYC).", "Together these used 25 vCPU-minutes and 3 s of an H100."]}}